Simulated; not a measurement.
{"conductor": "TaP (TaAs type)", "space_group": "I4_1md (109)", "shape": "a free-standing wire along [100]", "atoms_in_the_bare_cut's_repeat": "Ta8P8", "nominal_diameter_nm_at_r²SCAN's_lattice": 0.98, "series": ["The wires of TaP (TaAs type) along [100]"], "about": "The ballistic conductance counts the channels that are open along the current, with the atoms at rest. It's the most that this perfect periodic structure could pass, with ideal contacts, and isn't a resistivity: a real line conducts far less once it's longer than a mean free path, and roughness can scatter its surface's states most.", "method": "Plane-wave PAW DFT in VASP, in r²SCAN, PBEsol and RPBE, at 450 eV, with the datasets P and Ta_pv, about 11 Å of vacuum and no dipole correction. The structure is r²SCAN's, and in PBEsol and RPBE it's scaled evenly to that method's own bulk volume, without being relaxed again. The self-consistent run, which gives the work function, has a Gaussian smearing of 0.06 eV, and k-points that span 60 Å or more. In its fixed potential we took the bands and their slopes at 68 k-points in r²SCAN, on a mesh that is 3 times as fine near the Fermi level. Our own script then continued each level linearly across its cell of that mesh, found the chemical potential at 300 K, and averaged the number of open channels over the electrons' energies. The bulk's values are calculated likewise, along the same direction, with our tests' finer mesh and shorter step, which may still leave them a few per cent too high. The nominal diameter and cross-section are those of a cylinder that holds the conductor's atoms at the bulk's mean volume for an atom. The excess energy is at 0 K, over as much of the bulk crystal as its atoms make. 1 fΩ m² is 10⁻¹⁵ Ω m², and one quantum is 77.5 µS.", "structure_found_by": "Of the round cuts of about this diameter through the crystal, we took the one that breaks the fewest bonds for its girth and keeps near the formula, by a count of bonds and not by DFT. It keeps r²SCAN's bulk lattice along its axis, in the shortest repeat. PBEsol relaxed all its atoms, both as cut and from a shaken start with no symmetry. The shaken one ended no lower, to within 6 meV, so r²SCAN then relaxed the other. Longer repeats and other packings weren't searched, so it needn't be the lowest form, and a real wire might reconstruct or break up. r²SCAN's relaxation has 0.1 eV of smearing, and k-points that span 40 Å or more. With those it also tried a start with parallel moments and one with mixed signs. The cell is 0.090 eV lower with moments, so it was relaxed again with them, and the other methods start from those. Each method's final run also started from larger moments, whose state is taken, with no further relaxation, if it's over 3 meV lower. r²SCAN was also searched again with its final run's settings, from parallel and mixed moments, and the lowest settled state is taken if it's over 3 meV lower, in that method alone and with no further relaxation. Another magnetic order may be lower still.", "tests": "Our sums gave free electrons' exact conductance within 1% in one, two and three dimensions, but they can miscount at a node or a small gap, usually upwards, unless the mesh there is very fine. Several metals' bulk conductances are within about 1% of those that a second code, our DFT code, gave by another method, and CoSi's and CuAl2's within 3%. A finer mesh moved most tested bulks' by at most about 1%. In six wires, of Cu, Ru, Mo, NiAl, CoSi and NbAs, a cutoff of 600 eV, 5 Å more vacuum or denser k-points in the self-consistent run moved r²SCAN's conductance by at most 1.3%, its excess energy by 0.2% and its work function by 0.09 eV (2%). Two other settings matter more. ", "lab_check": "The conductance hasn't been checked against measurements. The work functions missed our check, on 24 clean faces of ten elements, in films of 1.5 nm or more, against Derry, Kern and Worth's recommended values (as arXiv:1902.07811 quotes them). On average r²SCAN's were 0.28 eV (5.9%) off, PBEsol's 0.20 eV (4.2%) and RPBE's 0.41 eV (8.7%), mostly too low, where our mark was 5%. Their changes between faces were 38 to 43% off, against a mark of 35%, though about 89% had the right sign.", "doubts": ["Some of these results are doubtful; see the notes after them."], "results": {"r²SCAN": {"ballistic_conductance_along": {"[100]": {"in_quanta_of_2e2_over_h": 1.73, "per_area_of_the_cross_section_per_fOhm_m2": 0.177, "the_bulk's_per_fOhm_m2": 0.0484, "over_the_bulk's": 3.66, "quanta_with_the_chemical_potential_shifted_by_eV": {"-0.2": 1.48, "-0.1": 2.27, "+0.1": 1.62, "+0.2": 2.6}, "percent_in_the_up_spin": 62, "conductivity_over_the_bulk's_if_all_states_had_one_lifetime": 1.52}}, "density_of_states_at_the_chemical_potential_per_eV_and_atom_of_the_conductor": 0.259, "the_bulk's_density_of_states": 0.0328, "work_function_eV": 4.45, "excess_energy_eV_per_atom": 0.978, "excess_energy_per_nominal_surface_J_m2": 2.44, "moments_in_the_atoms'_spheres_muB": {"least": -0.05, "most": 0.45, "sum": 0.74}}, "PBEsol": {"lengths_scaled_by": 0.994, "ballistic_conductance_along": {"[100]": {"in_quanta_of_2e2_over_h": 2.2, "per_area_of_the_cross_section_per_fOhm_m2": 0.228, "the_bulk's_per_fOhm_m2": 0.0482, "over_the_bulk's": 4.73, "quanta_with_the_chemical_potential_shifted_by_eV": {"-0.2": 1.56, "-0.1": 2.03, "+0.1": 2.69, "+0.2": 4.22}, "percent_in_the_up_spin": 74, "conductivity_over_the_bulk's_if_all_states_had_one_lifetime": 1.48}}, "density_of_states_at_the_chemical_potential_per_eV_and_atom_of_the_conductor": 0.436, "the_bulk's_density_of_states": 0.0335, "work_function_eV": 4.43, "excess_energy_eV_per_atom": 1.047, "excess_energy_per_nominal_surface_J_m2": 2.65, "moments_in_the_atoms'_spheres_muB": {"least": -0.01, "most": 0.28, "sum": 0.48}}, "RPBE": {"lengths_scaled_by": 1.0073, "ballistic_conductance_along": {"[100]": {"in_quanta_of_2e2_over_h": 1.96, "per_area_of_the_cross_section_per_fOhm_m2": 0.197, "the_bulk's_per_fOhm_m2": 0.0478, "over_the_bulk's": 4.13, "quanta_with_the_chemical_potential_shifted_by_eV": {"-0.2": 1.41, "-0.1": 2.28, "+0.1": 1.82, "+0.2": 4.12}, "percent_in_the_up_spin": 72, "conductivity_over_the_bulk's_if_all_states_had_one_lifetime": 1.38}}, "density_of_states_at_the_chemical_potential_per_eV_and_atom_of_the_conductor": 0.411, "the_bulk's_density_of_states": 0.036, "work_function_eV": 4.27, "excess_energy_eV_per_atom": 0.861, "excess_energy_per_nominal_surface_J_m2": 2.12, "moments_in_the_atoms'_spheres_muB": {"least": -0.02, "most": 0.37, "sum": 0.6}}, "PBEsol+SOC": {"no_result": "It's magnetic in PBEsol, and we added spin–orbit coupling only where there are no moments."}}, "agreement_on_the_conductance_per_area": {"[100]": {"range_across_methods_as_percent_of_their_mean": 25, "it_is": "above the bulk's in every method"}}, "inside_the_wire": {"about": "In r²SCAN. The shares of the conductance along [100] weigh each state by its projections on the atoms' spheres, which favour d orbitals.", "a_bond_joins_atoms_of_the_ideal_cut_within_A": 3.03, "percent_of_the_bulk's_bonds_lost": 23, "mean_change_in_a_bond's_length_percent": -1.1, "widest_distance_across_between_nuclei_A": 9.1, "percent_of_atoms_that_lost_a_bond": 62, "percent_of_the_conductance_on_those": 74}, "structure_in_r²SCAN": {"repeat_A": [[3.3248, 0.0, 0.0]], "currents'_directions": {"[100]": [1.0, 0.0, 0.0]}, "atoms_A": [["Ta", 0.0, 4.839, 9.436], ["P", 1.662, 6.441, 8.458], ["Ta", 1.662, 4.817, 6.473], ["P", 1.662, 3.276, 8.441], ["P", 1.662, 4.77, 11.418], ["P", 0.0, 6.492, 5.471], ["Ta", 0.0, 8.193, 9.254], ["P", 0.0, 3.067, 5.59], ["Ta", 1.662, 7.915, 6.613], ["Ta", 0.0, 1.626, 9.262], ["Ta", 0.0, 6.492, 12.016], ["Ta", 1.662, 1.679, 6.732], ["P", 1.662, 8.093, 11.219], ["Ta", 0.0, 2.954, 11.676], ["P", 1.662, 1.175, 11.18], ["P", 1.662, 9.771, 8.098]], "their_moments_muB": [-0.04, 0.0, 0.04, 0.0, -0.01, 0.0, 0.02, -0.02, 0.01, -0.05, 0.45, 0.26, -0.02, 0.09, -0.01, 0.0]}, "notes_on_the_results": {"doubts": ["It has moments in r²SCAN, unlike the bulk in these runs. r²SCAN tends to overestimate a metal's moments, so they may be too large or spurious."]}, "run_times": ["r²SCAN relaxation of a bulk crystal, in VASP, 2 runs (4 atoms): 54 to 181 s each on 16 vCPUs (AMD EPYC, Intel Xeon).", "r²SCAN bands of a bulk crystal, in VASP (4 atoms): 4,726 s on 32 vCPUs (Intel Xeon).", "PBEsol relaxation of a bulk crystal, in VASP, 2 runs (4 atoms): 17 to 97 s each on 16 vCPUs (AMD EPYC).", "PBEsol bands of a bulk crystal, in VASP (4 atoms): 1,688 s on 32 vCPUs (Intel Xeon).", "RPBE relaxation of a bulk crystal, in VASP, 2 runs (4 atoms): 16 to 93 s each on 16 vCPUs (AMD EPYC, Intel Xeon).", "RPBE bands of a bulk crystal, in VASP (4 atoms): 1,651 s on 32 vCPUs (Intel Xeon).", "PBEsol bands with spin–orbit coupling of a bulk crystal, in VASP (4 atoms): 15,539 s on 32 vCPUs (Intel Xeon).", "PBEsol relaxation of a wire, in VASP, 2 runs (16 atoms): 357 to 368 s each on 32 vCPUs (AMD EPYC).", "r²SCAN relaxation of a wire, in VASP, 2 runs (16 atoms): 676 to 765 s each on 32 vCPUs (AMD EPYC).", "r²SCAN single point of a wire, in VASP, 5 runs (16 atoms): 474 to 1,492 s each on 32 vCPUs (AMD EPYC, Intel Xeon).", "r²SCAN bands of a wire, in VASP (16 atoms): 1,707 s on 32 vCPUs (Intel Xeon).", "r²SCAN single point of a bulk crystal, in VASP (4 atoms): 159 s on 16 vCPUs (Intel Xeon).", "PBEsol bands of a wire, in VASP (16 atoms): 984 s on 32 vCPUs (AMD EPYC).", "PBEsol single point of a wire, in VASP (16 atoms): 129 s on 32 vCPUs (AMD EPYC).", "PBEsol single point of a bulk crystal, in VASP (4 atoms): 210 s on 16 vCPUs (AMD EPYC).", "RPBE bands of a wire, in VASP (16 atoms): 886 s on 32 vCPUs (AMD EPYC).", "RPBE single point of a wire, in VASP (16 atoms): 107 s on 32 vCPUs (Intel Xeon).", "RPBE single point of a bulk crystal, in VASP (4 atoms): 115 s on 16 vCPUs (Intel Xeon)."]}